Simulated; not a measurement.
{"material": "Al0.75Sc0.25N with Ga on 8.33% of the cation sites, as a (0001) film at -2% biaxial strain", "wanted": "its permittivity, stiffness and piezoelectric constants", "series": ["Al0.75Sc0.25N with 4 X on cation sites, in a cell of 48 formula units, as a film at -2% strain: the element X changes", "Al0.75Sc0.25N with 4 Ga on cation sites, in a cell of 48 formula units, as a film: the strain changes", "Al0.75Sc0.25N with n Ga on cation sites, in a cell of 48 formula units, as a film at -2% strain: the number n changes"], "method": "Plane-wave PAW DFT in our DFT code, at 0 K, in a neutral periodic cell of 48 formula units, Al32Sc12Ga4N48, with a smooth cutoff centred at 570 eV (510 in HSE06). Structures were searched with the learned potential PET-MAD, and relaxed on the forces of r²SCAN+rVV10. The cations are in one fixed quasi-random arrangement. The film is a bulk cell with no surfaces, whose plane is held at this strain from the same composition's stress-free wurtzite phase (positive is tensile). Its height is free. Values in r²SCAN, PBEsol and LDA are each relaxed again in that functional, on its own lattice. Gaps are between the last filled and the first empty level on four k-points that include Γ, after a search for lower electronic states, and HSE06's are on the r²SCAN+rVV10 structures. Optical permittivities and Born charges are by perturbation theory, on k-points that our DFT code refines. The ions' harmonic response, the stiffness and the Berry phases are by finite differences on the k-point (¼, ¼, ¼).", "definitions": "Permittivities are relative and at fixed strain, stiffnesses are at fixed field, and piezoelectric constants are the proper ones. All are those of one domain, with no part from moving walls, hopping defects or a change of phase. Axis 3 is c, from a cation to the anion that it bonds along c, and the tensors are averaged about it. d33f = e33/C33 and e31f = e31 − e33·C13/C33 are a clamped film's, kt² = e33²/(e33² + ε₀·ε33·C33), and the sound speed is the longitudinal one at open circuit. Stiffnesses are the slopes of the stress in the strained state, and C13 is that of σ3. The effective polar frequency is that at which one vibration with all the Born charges' strength would give the ions' part of the permittivity. The shifts are means along axis 3, for a field or a strain along it, and linearity is tested only there. Coordinations are Hoppe's effective ones.", "known_errors": ["Mean errors of r²SCAN+rVV10 against measurements at room temperature, with marks that were set beforehand: undoped wurtzites' stiffness, 5% on 15 values (mark 10%); undoped wurtzites' piezoelectric constants, 17% on 6 values (mark 20%); undoped wurtzites' static permittivity, 8% on 5 values (mark 15%); AlScN's stiffness, 5% on 14 values (mark 10%) and 8% on 6 changes with doping (mark 50%); AlScN's piezoelectric constants e, 10% on 11 values (mark 20%) and 22% on 2 changes with doping (mark 50%); AlScN's piezoelectric constants d, 13% on 7 values (mark 30%); d33 in wurtzite alloys other than AlScN, 57% on 4 values (mark 30%), which misses; their gain in d33, 37% on 6 changes with doping (mark 50%); AlN alloys' coupling, 36% on 7 values (mark 30%) and 65% on 2 changes with doping (mark 50%), which misses; AlN alloys' sound speed, 6% on 5 values (mark 7%) and 20% on 3 changes with doping (mark 50%); AlN alloys' static permittivity, 19% on 8 values (mark 20%); wurtzites' optical permittivity, 12% on 11 values (mark 10%) and 37% on 5 changes with doping (mark 50%), which misses.", "For AlN and its alloys alone, the sizes were off by these amounts: static permittivity −35 to +15% (9 values); constants e −13 to +24% (14 values); constants d −22 to +28% (9 values); coupling −4 to +94% (7 values); stiffness −16 to +14% (19 values); optical permittivity −6 to −3% (3 values).", "Most alloys' measured values are films' or resonators', and laboratories differ by up to about half, so that error may not all be the method's. Strained films, GaN's piezoelectric constants and hosts other than AlN, GaN and ZnO weren't checked against measurements.", "Against denser k-meshes, in three alloys, the semilocal permittivities, stiffnesses and e33 moved by 0.2% at most, and the shears' e by under 2%.", "In 8 polar cells VASP, along our DFT code's patterns of shifts, differed on average by 12.6% in the ions' part of ε33, 1.2% in e33 and 0.3% in C33.", "In 12 nitride alloys, the standard deviation between two or three quasi-random arrangements was 0 to 8% in e33, 1 to 12% in d33f and 0 to 5% in ε33."], "phases": {"wurtzite": {"static_permittivity_33": {"r²SCAN+rVV10": 11.0, "r²SCAN": 11.04, "PBEsol": 11.68, "LDA": 11.43}, "static_permittivity_11": {"r²SCAN+rVV10": 8.98, "r²SCAN": 9.0, "PBEsol": 9.53, "LDA": 9.35}, "optical_permittivity_33": {"r²SCAN+rVV10": 5.06, "r²SCAN": 5.05, "PBEsol": 5.52, "LDA": 5.46}, "optical_permittivity_11": {"r²SCAN+rVV10": 4.86, "r²SCAN": 4.84, "PBEsol": 5.28, "LDA": 5.22}, "e33_C_per_m2": {"r²SCAN+rVV10": 1.55, "r²SCAN": 1.49, "PBEsol": 1.6, "LDA": 1.69}, "e31_C_per_m2": {"r²SCAN+rVV10": -0.75, "r²SCAN": -0.73, "PBEsol": -0.76, "LDA": -0.79}, "e15_C_per_m2": {"r²SCAN+rVV10": -0.42, "r²SCAN": -0.41, "PBEsol": -0.43, "LDA": -0.45}, "d33f_pm_per_V": {"r²SCAN+rVV10": 5.04, "r²SCAN": 4.82, "PBEsol": 5.6, "LDA": 5.73}, "e31f_C_per_m2": {"r²SCAN+rVV10": -1.43, "r²SCAN": -1.36, "PBEsol": -1.49, "LDA": -1.59}, "thickness_coupling_kt2_percent": {"r²SCAN+rVV10": 7.4, "r²SCAN": 6.8, "PBEsol": 8.0, "LDA": 8.7}, "C33_GPa": {"r²SCAN+rVV10": 308, "r²SCAN": 308, "PBEsol": 285, "LDA": 296}, "C11_GPa": {"r²SCAN+rVV10": 351, "r²SCAN": 350, "PBEsol": 329, "LDA": 344}, "C12_GPa": {"r²SCAN+rVV10": 167, "r²SCAN": 164, "PBEsol": 161, "LDA": 171}, "C13_GPa": {"r²SCAN+rVV10": 133, "r²SCAN": 130, "PBEsol": 131, "LDA": 139}, "C44_GPa": {"r²SCAN+rVV10": 90, "r²SCAN": 90, "PBEsol": 82, "LDA": 86}, "sound_speed_along_c_km_per_s": {"r²SCAN+rVV10": 9.5, "r²SCAN": 9.5, "PBEsol": 9.19, "LDA": 9.29}, "gap_eV": {"r²SCAN+rVV10": 4.07, "r²SCAN": 4.09, "PBEsol": 3.64, "LDA": 3.62, "HSE06": 4.97}, "lattice_constants_A": {"r²SCAN+rVV10": [3.159, 5.122], "r²SCAN": [3.162, 5.132], "PBEsol": [3.164, 5.123], "LDA": [3.14, 5.078]}, "what_explains_them_in_r²SCAN+rVV10": {"c_over_a": 1.621, "mean_u": 0.381, "least_and_most_buckling_of_a_column_A": [0.42, 0.69], "volume_per_cation_site_A3": 22.13, "density_g_per_cm3": 3.679, "by_element": {"Al": {"coordination": 4.0, "bond_A": 1.886, "bader_charge_e": 2.5, "born_charge_11_33_e": [2.6, 2.71], "shift_against_N_pm_per_MV_per_cm": 0.21, "shift_against_N_pm_per_percent_of_strain": 0.7}, "Ga": {"coordination": 4.0, "bond_A": 1.941, "bader_charge_e": 1.64, "born_charge_11_33_e": [2.62, 2.72], "shift_against_N_pm_per_MV_per_cm": 0.26, "shift_against_N_pm_per_percent_of_strain": 0.81}, "Sc": {"coordination": 4.0, "bond_A": 2.054, "bader_charge_e": 1.87, "born_charge_11_33_e": [3.03, 3.18], "shift_against_N_pm_per_MV_per_cm": 0.35, "shift_against_N_pm_per_percent_of_strain": 2.11}, "N": {"coordination": 3.8, "bond_A": 1.918, "bader_charge_e": -2.27, "born_charge_11_33_e": [-2.71, -2.83]}}, "mean_stress_in_the_plane_GPa": -7.5, "effective_polar_frequency_11_33_per_cm": [638, 555], "ions'_part_of_the_permittivity_33": {"linear": 5.93, "between fields of ±1 MV/cm": 5.93}, "with_the_ions_clamped": {"e33_C_per_m2": -0.67, "C33_GPa": 422}, "ions'_part_of_e33_C_per_m2": {"linear": 2.22, "between strains of ±0.5%": 2.23}}}}, "changes": {"from": "Al0.75Sc0.25N with Ga on 8.33% of the cation sites, as a (0001) film at 0% biaxial strain", "the wurtzite phase's static permittivity along c": {"r²SCAN+rVV10": -0.97, "r²SCAN": -0.95, "PBEsol": -1.08, "LDA": -1.08, "methods_agree_on_the_sign": "yes"}, "the wurtzite phase's e33, in C/m²": {"r²SCAN+rVV10": -0.57, "r²SCAN": -0.56, "PBEsol": -0.61, "LDA": -0.65, "methods_agree_on_the_sign": "yes"}, "the wurtzite phase's d33 with its plane clamped, in pm/V": {"r²SCAN+rVV10": -3.28, "r²SCAN": -3.15, "PBEsol": -3.91, "LDA": -4.03, "methods_agree_on_the_sign": "yes"}, "the wurtzite phase's thickness coupling kt², in %": {"r²SCAN+rVV10": -6.9, "r²SCAN": -6.5, "PBEsol": -7.7, "LDA": -8.4, "methods_agree_on_the_sign": "yes"}, "the wurtzite phase's C33, in GPa": {"r²SCAN+rVV10": 53, "r²SCAN": 51, "PBEsol": 53, "LDA": 57, "methods_agree_on_the_sign": "yes"}}, "r²SCAN+rVV10_structure_of_the_wurtzite_phase": {"cell_A": [[9.477, 0.0, 0.0], [0.0, 10.943, 0.0], [0.0, 0.0, 10.244]], "fractional_positions": {"Al": "0.9994 0.0037 0.9983; 0.1611 0.2510 0.0034; 0.9985 0.1634 0.2497; 0.1625 0.4124 0.2479; 0.9935 0.0014 0.5011; 0.1543 0.2528 0.4979; 0.9950 0.1665 0.7505; 0.9994 0.4987 0.9980; 0.1578 0.9213 0.2578; 0.9949 0.4985 0.5028; 0.1573 0.7530 0.5047; 0.9916 0.6659 0.7468; 0.1590 0.9187 0.7458; 0.3295 0.1731 0.2606; 0.5025 0.4102 0.2570; 0.5082 0.2489 0.4967; 0.3317 0.4965 0.0087; 0.5021 0.7495 0.9962; 0.5060 0.9216 0.2574; 0.5091 0.7514 0.5052; 0.5048 0.9143 0.7445; 0.8365 0.2468 0.9986; 0.6698 0.1617 0.2580; 0.6742 0.9978 0.5018; 0.8341 0.2485 0.5026; 0.6738 0.1627 0.7445; 0.8367 0.7494 0.9952; 0.8380 0.9201 0.2520; 0.6748 0.5018 0.5043; 0.8339 0.7512 0.5034; 0.6754 0.6719 0.7502; 0.8389 0.9161 0.7471", "Ga": "0.1590 0.4148 0.7543; 0.0006 0.6698 0.2543; 0.8367 0.4149 0.7515; 0.6679 0.5034 0.9986", "Sc": "0.1549 0.7501 0.9952; 0.3306 0.9981 0.0088; 0.5045 0.2524 0.0066; 0.3329 0.9969 0.4852; 0.3288 0.1641 0.7407; 0.5062 0.4157 0.7451; 0.3336 0.6718 0.2464; 0.3286 0.4965 0.4889; 0.3329 0.6697 0.7462; 0.6731 0.9953 0.9955; 0.8362 0.4128 0.2475; 0.6694 0.6728 0.2466", "N": "0.0003 0.0027 0.1867; 0.1622 0.2475 0.1909; 0.9955 0.1639 0.4364; 0.1450 0.4116 0.4308; 0.9975 0.0046 0.6867; 0.1474 0.2523 0.6821; 0.9998 0.1681 0.9383; 0.1652 0.4161 0.9470; 0.0124 0.5061 0.1813; 0.1592 0.7633 0.1951; 0.9966 0.6639 0.4460; 0.1458 0.9123 0.4400; 0.9991 0.5038 0.6876; 0.1484 0.7557 0.6914; 0.9836 0.6547 0.9297; 0.1560 0.9255 0.9295; 0.3316 0.0036 0.2226; 0.5022 0.2442 0.2104; 0.3294 0.1851 0.4468; 0.5182 0.4134 0.4426; 0.3325 0.9829 0.6890; 0.5143 0.2396 0.6803; 0.3234 0.1733 0.9439; 0.4959 0.4267 0.9449; 0.3339 0.4844 0.1989; 0.5010 0.7689 0.1785; 0.3330 0.6836 0.4541; 0.5196 0.9103 0.4398; 0.3234 0.4935 0.6868; 0.5168 0.7529 0.6879; 0.3396 0.6598 0.9549; 0.4983 0.9071 0.9277; 0.6696 0.0003 0.2001; 0.8321 0.2349 0.1843; 0.6721 0.1625 0.4431; 0.8333 0.4140 0.4506; 0.6723 0.9976 0.6905; 0.8343 0.2468 0.6877; 0.6788 0.1705 0.9278; 0.8368 0.4120 0.9466; 0.6552 0.4953 0.1878; 0.8449 0.7612 0.1802; 0.6707 0.6657 0.4488; 0.8352 0.9146 0.4396; 0.6804 0.5113 0.6887; 0.8351 0.7540 0.6881; 0.6694 0.6724 0.9393; 0.8501 0.9096 0.9317"}}, "run_times": ["one phase's search with PET-MAD, and its r²SCAN+rVV10 relaxations in our DFT code, 2 runs (96 atoms): 196 to 245 s each on 8 vCPUs (AMD EPYC).", "one phase's r²SCAN+rVV10 relaxations in our DFT code as a clamped film, with starts and steps from PET-MAD (96 atoms): 130 s on 8 vCPUs (AMD EPYC).", "r²SCAN+rVV10 relaxations and responses to fields and strains, for 1 phase, in our DFT code (96 atoms): 834 s on 16 vCPUs (Intel Xeon).", "the phases relaxed again in r²SCAN, in our DFT code, with steps from PET-MAD (96 atoms): 71 s on 8 vCPUs (AMD EPYC).", "r²SCAN relaxations and responses to fields and strains, for 1 phase, in our DFT code (96 atoms): 545 s on 16 vCPUs (Intel Xeon).", "the phases relaxed again in PBEsol, in our DFT code, with steps from PET-MAD (96 atoms): 88 s on 8 vCPUs (Intel Xeon).", "PBEsol relaxations and responses to fields and strains, for 1 phase, in our DFT code (96 atoms): 1,403 s on 16 vCPUs (Intel Xeon).", "the phases relaxed again in LDA, in our DFT code, with steps from PET-MAD (96 atoms): 129 s on 8 vCPUs (Intel Xeon).", "LDA relaxations and responses to fields and strains, for 1 phase, in our DFT code (96 atoms): 253 s on 16 vCPUs (AMD EPYC).", "HSE06 single points in our DFT code, with a search for lower electronic states (96 atoms): 173 s on 16 vCPUs (Intel Xeon)."]}